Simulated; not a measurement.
{"formula": "Ga2Al2As2O9", "space_group": "Pbam", "property": "point defect", "of": {"defect": "V on As's site"}, "method": {"name": "HSE06 supercell at one k-point, with the atoms held where r²SCAN left them after a search in PBEsol, and corrected for its size", "program": "VASP 6.6.1, with our DFT code for the band gap and the permittivities, and pydefect 0.10.1 for the correction", "known_error": "Twelve levels of V to Ni in five semiconductors, none an oxide or halide, lay 0.2 eV too near the valence band on average and up to 0.75."}, "notes": ["Charges from +2 to −4 were calculated, in a supercell of 60 atoms whose images lie 9.6 Å apart. There, at one mean-value k-point, away from Γ, VASP relaxed 37 defect structures with PBEsol, and then, with r²SCAN, the best at each charge that the defect held. A relaxation stops, often at its first step in the second functional, once it is predicted to gain under 4 meV more in the first or 8 meV in the second, and that gain is counted. One that runs out of steps may have up to 50 meV left. The size correction (after Kumagai and Oba) uses a static permittivity of 10.0 to 11.3 by axis.", "Only the nearest neighbours are listed, so longer bonds may be left out.", "The remaining notes are on the crystal's structure and ground state.", "The gap in r²SCAN is typically 20 to 30% too narrow, by our tests."], "caution": "Some of these results are doubtful; see the notes after them.", "values": {"host_band_gap_eV": 5.0, "stable_charges": null, "transition_levels": [{"charges": "+2/+1", "above_valence_band_eV": 0.15, "below_conduction_band_eV": 4.85}, {"charges": "+1/0", "above_valence_band_eV": 1.4, "below_conduction_band_eV": 3.6}, {"charges": "0/-1", "above_valence_band_eV": 4.15, "below_conduction_band_eV": 0.85}, {"charges": "-1/-3", "above_valence_band_eV": null, "below_conduction_band_eV": null}]}, "structure": {"cell": {"a": 7.787, "b": 7.935, "c": 5.645}, "sites": [["Ga", "4g", 0.1559, 0.3376, 0], ["Al", "4e", 0, 0, 0.245], ["As", "4h", 0.1892, 0.6851, 0.5], ["O", "2c", 0, 0.5, 0], ["O", "4g", 0.1177, 0.8988, 0], ["O", "4h", 0.1354, 0.9082, 0.5], ["O", "8i", 0.1501, 0.1942, 0.2664]], "relaxed_in": "r²SCAN", "starting_structure": "a guess, made by putting other elements into another crystal's structure, and relaxing or resizing it with learned potentials"}, "ground_state": {"method": "r²SCAN", "program": "our DFT code", "energy_above_hull_meV_per_atom": 0, "magnetic_order": "none"}, "notes_on_the_results": {"notes": ["VASP then ran HSE06 on six of the defect's structures and on the perfect cell, with the atoms held. Those are the states that were stable in r²SCAN or might become so, with any other spin that lay lowest in PBEsol but that neither of the two could hold, and the hybrid hasn't tested any other charge. The valence-band top is the perfect cell's highest level, moved by r²SCAN's step from its k-point to the true top, and the gap of 5.0 eV is HSE06's by our DFT code.", "The study in r²SCAN has these doubts. The closed shell at a charge of −2 came out unstable beside a stable open one, from whose structure it wasn't started. So a lower form or spin of it may have been missed, and its energy and levels aren't settled. The hybrid ran only on its structures, so a level beside a charge of −2 isn't settled here either.", "As the Fermi level rises through the gap, the defect's charge seems to go from +2 to +1, then 0, then −1, then −3. (+2/+1) lies 0.15 eV above the valence-band top and 4.85 eV below the conduction-band bottom. (+1/0) lies 1.40 eV above the valence-band top and 3.60 eV below the conduction-band bottom. (0/−1) lies 4.15 eV above the valence-band top and 0.85 eV below the conduction-band bottom. (−1/−3) isn't settled, and came out 4.35 eV above the valence-band top and 0.65 eV below the conduction-band bottom. It takes more than one electron at once (negative U), and there the charge −2 lies 0.52 eV higher.", "Counting from the valence-band top, the study from r²SCAN's energies, in the same gap, has (+2/+1) at 0.70 eV; (+1/0) at 1.77 eV; (0/−1) at 3.70 eV; (−1/−3) at 4.41 eV. Not all of that study's levels are settled.", "At a charge of +2, it has 3 O at 1.71 Å, where As had 3 O at 1.82 Å. At a charge of +1, with one unpaired electron and 89% of the atoms' spin on one V, it has 3 O at 1.74 to 1.83 Å, where As had 3 O at 1.82 Å. At a charge of 0, with two unpaired electrons and 96% of the atoms' spin on one V, it has 3 O at 1.86 to 2.00 Å, where As had 3 O at 1.82 Å. At a charge of −1, with one unpaired electron and 89% of the atoms' spin on one V, it has 4 O at 1.65 to 1.93 Å, where As had 3 O at 1.82 Å, and one O atom has moved 2.3 Å towards the defect's site. At a charge of −3, with one unpaired electron and 75% of the atoms' spin on one V, it has 4 O at 1.84 to 1.97 Å, where As had 3 O at 1.82 Å, and one O atom has moved 1.8 Å towards the defect's site.", "At a charge of +2, HSE06 leaves a force of 1.2 eV/Å, net of any in the perfect cell, on an atom, so that state might gain up to some tenths of an eV by relaxing.", "At a charge of −4 at least one starting structure didn't settle, or rearranged the whole cell, and is left out. Where V has a partly filled d or f shell, its levels are less sure, since its structures and spins come from semilocal functionals, and a hybrid too can misplace such a shell. That near the valence-band top, and at so high a charge, (+2/+1) may not lie in the gap at all, given the error of the correction for the cell's size.", "In r²SCAN another spin lay about as low at a charge of −3. The hybrid may not have been run with that spin, so such a charge may be more stable than it seems here.", "In the study in r²SCAN, the last hole at a charge of +2 is bound hardly more deeply, if at all, than one that traps itself in the perfect crystal, which gains 0.68 eV with its self-interaction avoided. So it may belong or pass to the host, and that charge may not be stable. HSE06 often makes so wide a gap too narrow, by a few tenths of an eV or, in the widest, by over 2 eV, so levels may lie further from one edge or both than is given, and one just inside the true gap may be missed."]}, "run_times": {"this_property": ["Our DFT code, r²SCAN single point (30 atoms, 24 k-points): 20 s on 4 vCPUs (Intel Xeon).", "Our DFT code, HSE06 single point with band energies (30 atoms, 16 k-points, bands at 2 k-points): 2.4 min on 16 vCPUs (Intel Xeon).", "Our DFT code, r²SCAN single point with band energies (30 atoms, 54 k-points, bands at 4 k-points): 34 s on 4 vCPUs (Intel Xeon).", "Our DFT code, r²SCAN DFPT Γ-point phonons, permittivity and Born charges with their ground state (30 atoms, 24 k-points, further k-points of its own for the field's response): 80 s on 16 vCPUs (Intel Xeon).", "pydefect, finite-size charge corrections, 43 runs: 2 to 4 s each on 4 vCPUs, summing to 94 s.", "Its runs, timed or not, include those on the perfect crystal, and the semilocal search for the defect's structures."]}}